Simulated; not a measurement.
{"formula": "LaSiBO5", "space_group": "P3_1", "property": "point defect", "of": {"defect": "interstitial H"}, "method": {"name": "r²SCAN supercell at one k-point, searched from several starting structures in PBEsol, corrected for its size, and set against HSE06's band edges", "program": "VASP 6.6.1, with our DFT code for the band edges and the permittivity, and pydefect 0.10.1 for the correction", "known_error": "Hydrogen's levels were 0.07 eV from measured ones on average in eight semiconductors, though in wide gaps it came out deep where a shallow state is also seen; formation energies were 0.5 eV off for Schottky and Frenkel pairs, nearly all in halides, and a like calculation of neutral oxygen vacancies was 0.8 eV off."}, "notes": ["Charges from +1 to −1 were calculated, in a supercell of 72 atoms whose images lie 9.6 Å apart. There, at one mean-value k-point, away from Γ, VASP relaxed eleven defect structures with PBEsol, and then, with r²SCAN, the best at each charge that the defect held. A relaxation stops, often at its first step in the second functional, once it is predicted to gain under 4 meV more in the first or 8 meV in the second, and that gain is counted. One that runs out of steps may have up to 50 meV left. The size correction (after Kumagai and Oba) uses a static permittivity of 10.4 to 11.8 by axis.", "Only its likeliest places were calculated, so a lower one may have been missed. Only the nearest neighbours are listed, so longer bonds may be left out. HSE06 often makes so wide a gap too narrow, by a few tenths of an eV or, in the widest, by over 2 eV, so levels may lie further from one edge or both than is given, and one just inside the true gap may be missed. The edges' error also passes into the formation energies of charged states, and of those with a shallow or localised carrier.", "The remaining notes are on the crystal's structure and ground state.", "The gap in r²SCAN is typically 20 to 30% too narrow, by our tests."], "caution": "Some of these results are doubtful; see the notes after them.", "values": {"host_band_gap_eV": 7.18, "stable_charges": [1, -1], "transition_levels": [{"charges": "+1/-1", "above_valence_band_eV": 4.06, "below_conduction_band_eV": 3.12}], "formation_energy_with_fermi_level_at_valence_band_top_eV": {"+1": -1.86, "-1": 6.26}, "formation_energy_with_fermi_level_in_mid_gap_eV": 1.73, "growth_for_these_energies": {"favours_the_defect": "most", "chemical_potentials_from_elements_at_0_K_eV": {"H": -0.71}, "in_equilibrium_with": ["H₂ gas at 1000 K and 1 bar"]}}, "structure": {"cell": {"a": 6.89, "c": 6.738}, "sites": [["La", "3a", -0.0008, 0.4093, 0], ["Si", "3a", -0.002, 0.4135, 0.5016], ["B", "3a", 0.1011, 0.1133, 0.3123], ["O", "3a", -0.0513, 0.9476, 0.4518], ["O", "3a", 0.1348, 0.6068, 0.6611], ["O", "3a", 0.1532, 0.3465, 0.361], ["O", "3a", 0.3324, 0.1414, 0.3137], ["O", "3a", 0.5458, 0.3987, 0.6716]], "relaxed_in": "r²SCAN", "starting_structure": "a measured one from the Crystallography Open Database"}, "ground_state": {"method": "r²SCAN", "program": "our DFT code", "energy_above_hull_meV_per_atom": 0, "magnetic_order": "none"}, "notes_on_the_results": {"notes": ["Aligned by the mean electrostatic potential, HSE06's valence-band top lies 0.86 eV below r²SCAN's, and its conduction-band bottom 1.05 eV above r²SCAN's, whose gap is 5.28 eV with the supercell's settings. Unless it is said below, a deep level stays put while those edges move, so its depth changes by that edge's shift.", "The level (+1/−1) takes more than one electron at once (negative U), and there the charge 0 lies 1.26 eV higher.", "At a charge of +1, it has 1 O at 1.00 Å. At a charge of −1, it has 1 Si at 1.58 Å, and one O atom has moved 0.8 Å away from it.", "Much of the conduction-band bottom lies on La, whose 4f levels r²SCAN misplaces, so the defect's levels are less sure than usual.", "With the Fermi level at the valence-band top, the formation energy is 3.46 eV at a charge of 0. By these runs that charge is never stable.", "H₂ is taken as no richer than at 1000 K and 1 bar, and all else is at 0 K. Steam and hydrogen's other gaseous compounds are counted only as solids at 0 K, so in a crystal that hydrogen reduces easily the true formation energy is higher. With the Fermi level less than 1.86 eV above the valence-band top, or less than 0.92 eV below the conduction-band bottom, its energy is below zero, so it would form until it had pushed the Fermi level back.", "The remaining notes are on the crystal's structure and ground state.", "The crystal's relaxation moved far from the starting structure."]}, "run_times": {"this_property": ["Our DFT code, r²SCAN single point (24 atoms, 4×4×4 k-mesh): 14 s on 4 vCPUs (AMD EPYC).", "Our DFT code, HSE06 single point with band energies (24 atoms, 18 k-points, bands at 6 k-points): 1.7 min on 16 vCPUs (AMD EPYC).", "Our DFT code, r²SCAN single point with band energies (24 atoms, 81 k-points, bands at 4 k-points): 20 s on 4 vCPUs (AMD EPYC).", "Our DFT code, r²SCAN DFPT Γ-point phonons, permittivity and Born charges with their ground state (24 atoms, 4×4×4 k-mesh, further k-points of its own for the field's response): 64 s on 16 vCPUs (AMD EPYC).", "pydefect, finite-size charge corrections, 11 runs: 2 s each on 4 vCPUs, summing to 22 s.", "Its runs, timed or not, include those on the perfect crystal, and any on an element, but not those behind its hull of competing phases."]}}